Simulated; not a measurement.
{"formula": "FePS", "space_group": "Pmn2_1", "property": "Bader charges", "method": {"name": "r²SCAN, with Bader's analysis of the density", "program": "our DFT code", "known_error": "In our tests on over 100 crystals, our DFT code's and VASP's mean charges of an element differed by 0.01 e in the median, and by about 0.3 e at most, in perchlorates, where our DFT code's match a calculation with all the electrons."}, "notes": ["A Bader charge is not an oxidation state: in a salt it's usually smaller, and in an alloy it also counts how the atoms share the space.", "Our own script averages the atoms' charges, and gives any maximum of the density on a bond between two like atoms of a non-metal or metalloid to those atoms.", "Electrons between the atoms, as in an electride, count as an atom's unless the density has a maximum there.", "The remaining notes are on the crystal's structure and ground state.", "r²SCAN can give a metal moments that are too large, or that the real one lacks, and can choose the wrong order."], "structure": {"cell": {"a": 3.138, "b": 5.537, "c": 4.639}, "sites": [["Fe", "2a", 0, 0.2495, 0], ["P", "2a", 0, 0.6191, 0.1867], ["S", "2a", 0, 0.8722, 0.8239]], "relaxed_in": "r²SCAN", "starting_structure": "a calculated one from the Open Quantum Materials Database"}, "values": {"mean_charges_e": {"Fe": 0.63, "P": 0.01, "S": -0.64}, "mean_basin_volumes_Å3": {"Fe": 9.4, "P": 14.6, "S": 16.2}}, "ground_state": {"method": "r²SCAN", "program": "our DFT code", "energy_above_hull_meV_per_atom": 20, "magnetic_order": "antiferromagnetic"}, "notes_on_the_results": {"notes": ["The remaining notes are on the crystal's structure and ground state.", "The crystal lies 20 meV per atom above another structure of this formula, one from our own calculations in space group P2_1/c."]}, "run_times": {"this_property": ["Our DFT code, r²SCAN single point with Bader charges (12 atoms, 576 k-points, spin-polarised): 68 s on 16 vCPUs (AMD EPYC)."]}}